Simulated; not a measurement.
{"formula": "Ba2Si", "space_group": "P-62m", "property": "optical response and colour of a metal", "method": {"name": "r²SCAN", "program": "dft", "known_error": "In our tests on 21 metals, its reflectance near 633 nm missed the measured one by 4 percentage points in the median, but by 19 to 28 in copper, TiN and AuAl₂, and in an earlier test by 38 in VN."}, "notes": ["The spectrum is that of independent particles, without local fields or spin–orbit coupling. The free electrons' damping isn't calculated, but taken as 0.1 eV. The transitions between bands are smeared by 0.1 eV, and their lifetimes, which would smooth peaks and dips, are left out.", "A reflectance is a flat surface's at normal incidence, and the colour is that of its mirror reflection in daylight. They and ε are means over polarisations. The film is free-standing and has that mean ε, and the sunlight is AM1.5G. The sphere is far smaller than the wavelength, and a value for a range is a mean over photon energy."], "caution": "Some of these results are doubtful; see the notes after them.", "structure": {"cell": {"a": 8.743, "c": 5.197}, "sites": [["Ba", "3f", 0.4089, 0, 0], ["Ba", "3g", 0.7378, 0, 0.5], ["Si", "1a", 0, 0, 0], ["Si", "2d", "1/3", "2/3", 0.5]], "relaxed_in": "r²SCAN", "starting_structure": "a calculated one from the Alexandria database"}, "values": {"unscreened_plasma_energy_of_free_electrons_eV": null, "polarisation_of_plasmon_and_onset": "none, as they are those of the mean ε", "lowest_plasmon_eV": null, "interband_onset_eV": null, "reflectance_percent": {"450 nm": 47, "550 nm": 46, "633 nm": 49, "650 nm": 50}, "permittivity_at_633_nm": {"ε1": 2.8, "ε2": 18}, "interband_ε2": {"0.5 eV": 6.7, "0.75 eV": 6.0, "1 eV": 13, "1.25 eV": 15, "1.5 eV": 18, "2 eV": 17, "3 eV": 11, "5 eV": 4.1}, "colour_CIELAB": {"L*": 74, "a*": 2, "b*": 0, "C*": 2}, "sunlight_absorbed_by_an_opaque_piece_percent": 54, "daylight_through_a_10_nm_film_percent": 30, "width_of_hyperbolic_range_eV": 0.0, "absorption_of_a_small_sphere_in_water_um2_per_um3": {"400 to 700 nm": 17, "700 to 1350 nm": 3.6}, "mean_interband_ε2_from_800_to_2500_nm": 12}, "ground_state": {"method": "r²SCAN", "program": "dft", "energy_above_hull_meV_per_atom": 34, "magnetic_order": "none"}, "notes_on_the_results": {"notes": ["In this method it is a semimetal, whose few free carriers depend on how the Fermi level is smeared. Their plasma energy comes out about 0.3 eV (0.3 across c and 0.4 along c), which is too rough to count as a value, and the plasmon gets none either.", "Up to 8 eV, the mean ε₂ of the transitions between bands has a local peak of 23 at 1.7 eV. It is already over 1 at 0.3 eV, the lowest energy that is looked at, so no onset is given.", "At 633 nm, by axis, ε is 2.1 + 21i across c and 4.1 + 13i along c. Depending on the polarisation, it reflects 53% across c and 42% along c, a contrast of 12 points by the unrounded values.", "The absorption of a small sphere of it in water has no strong, clear peak between 0.5 and 5 eV, but rises to 114 μm² per μm³ by 5 eV. The sphere's plasmon needs ε₁ near −3.5 and a small ε₂.", "From 2.25 eV to 3.99 eV, ε₁ is negative for one polarisation and positive for another. But to count as hyperbolic it has to be larger in size than ε₂ in both, and no such range is 0.05 eV wide. Within that stretch it comes nearest at 3.80 eV, where ε is −2.0 + 7.1i across c and 2.3 + 9.4i along c.", "The remaining notes are on the crystal's structure and ground state.", "The crystal lies 34 meV per atom above another structure of this formula, one from the Materials Project in space group Pnma.", "The ground state's bands, in r²SCAN, touch or overlap only slightly, and that functional can close a real gap."]}, "run_times": {"this_property": ["r²SCAN single point with independent-particle optics (9 atoms, 112 k-points, 157 bands, k·p interpolation between the k-points): 93 s on 4 vCPUs (Intel Xeon)."]}}